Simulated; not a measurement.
{"material": "PtSTe on MoTe₂", "family": "stacked monolayers of transition-metal dichalcogenides", "design": {"first": "MoTe2", "second": "PtSTe"}, "what": "The band offsets of one monolayer on another. The barrier for an electron is the second sheet's conduction edge less the first's, and for a hole the first's valence edge less the second's. Where a sheet's two faces are of different elements, the one named last faces the other sheet. A polar sheet's free structure may be given either way up. No sheet's stability was tested. Structures are Cartesian, in Å.", "method": "Each free sheet is relaxed in r²SCAN+rVV10 within its structure type, after a rough relaxation in PBEsol. Its band edges against the vacuum are HSE06's, with r²SCAN's shift by spin–orbit coupling. A slightly strained common cell, relaxed in r²SCAN+rVV10, adds the dipole that joining makes. It stands for a twisted or incommensurate stack, on which the spacing and binding depend. The sheets' mixing of states and screening of each other are left out, as are excitons, and an alloy is one ordered cell. All is in VASP, without spin polarisation.", "check_against_measurements": {"summary": "Five measured barriers for electrons, all between dichalcogenides of Mo, W or Pt, were missed by 0.07 eV on average, and the difference between two that share a sheet by 0.13 eV, against 0.29 for predicting no change. Three are differences of excitons' energies that neglect their binding, so are probably too small (Baranowski 2017, Catanzaro 2023, Zhao 2024), one is converted from a valence offset (Li 2021, with Goryca 2019's gaps), and the only one from tunnelling spectra was missed by 0.26 eV (Zhang 2025). No polar sheet, no sheet of Zr, Hf or Pd, and no gap or binding energy was checked.", "properties": {"barrier for electrons": {"bar": "missed, with only five measured junctions and four independent changes, where it asks for six of each (their error in a change was 0.13 eV, against 0.29 for predicting none)", "least_change_taken_as_resolved": "0.3 eV"}}, "failed": {"barrier for holes": "an error in a change of 1.12 eV, against a bar of 0.35 and 1.07 for predicting no change, mostly through three doubtful measurements among nine"}}, "caution": "Some of these results are doubtful; see the notes after them.", "first": {"name": "MoTe2", "formula": "MoTe2", "structure_type": "trigonal prisms, like MoS₂", "edges_against_the_facing_vacuum_eV": {"r2SCAN": {"valence": -5.036, "conduction": -3.867}, "HSE06": {"valence": -5.216, "conduction": -3.713}, "HSE06_with_spin_orbit_shift": {"valence": -5.084, "conduction": -3.716}}, "edges_in_this_cell's_zone": ["K", "K"], "gap_eV": 1.367, "least_direct_gap_eV": 1.367, "vacuum_rise_from_far_to_facing_side_eV": 0.0, "before_relaxing": {"symbols": ["Te", "Mo", "Te"], "cell": [[3.5894, 0.0, 0.0], [-1.7947, 3.108512, 0.0], [0.0, 0.0, 17.58497]], "positions": [[0.0, 2.072341, 7.0], [0.0, 0.0, 8.792485], [0.0, 2.072341, 10.58497]]}, "relaxed": {"symbols": ["Te", "Mo", "Te"], "cell": [[3.542262, 0.0, 0.0], [-1.771131, 3.067689, 0.0], [0.0, 0.0, 17.591053]], "positions": [[-0.0, 2.045126, 7.0], [-0.0, 0.0, 8.795526], [-0.0, 2.045126, 10.591053]]}}, "second": {"name": "PtSTe", "formula": "PtTeS", "structure_type": "octahedra, like CdI₂", "edges_against_the_facing_vacuum_eV": {"r2SCAN": {"valence": -4.989, "conduction": -3.911}, "HSE06": {"valence": -5.158, "conduction": -3.717}, "HSE06_with_spin_orbit_shift": {"valence": -4.976, "conduction": -3.746}}, "edges_in_this_cell's_zone": ["Γ", "K"], "gap_eV": 1.23, "least_direct_gap_eV": 1.786, "vacuum_rise_from_far_to_facing_side_eV": -1.621, "before_relaxing": {"symbols": ["S", "Pt", "Te"], "cell": [[3.4463, 0.0, 0.0], [-1.72315, 2.984583, 0.0], [0.0, 0.0, 17.243592]], "positions": [[-0.0, 1.989722, 7.0], [0.0, 0.0, 8.359818], [1.72315, 0.994861, 10.243592]]}, "relaxed": {"symbols": ["S", "Pt", "Te"], "cell": [[3.755893, 0.0, 0.0], [-1.877947, 3.252699, 0.0], [0.0, 0.0, 16.6527]], "positions": [[-0.0, 2.168466, 7.0], [-0.0, 0.0, 8.208981], [1.877947, 1.084233, 9.6527]]}}, "alignment": "type I, with both carriers lowest in PtSTe", "barriers_from_first_into_second_eV": {"electron": -0.048, "hole": -0.089}, "stack": {"principal_strains": [[0.0094, 0.0094], [-0.0091, -0.0091]], "spacing_A": 3.878, "rigid_binding_meV_per_A2": 15.69, "rise_of_second_sheet_by_the_dipole_eV": -0.018, "before_relaxing": {"symbols": ["Te", "Mo", "Te", "Te", "Mo", "Te", "Te", "Mo", "Te", "Te", "Mo", "Te", "Te", "Mo", "Te", "Te", "Mo", "Te", "Te", "Mo", "Te", "Te", "Mo", "Te", "Te", "Mo", "Te", "Te", "Mo", "Te", "Te", "Mo", "Te", "Te", "Mo", "Te", "Te", "Mo", "Te", "S", "Pt", "Te", "S", "Pt", "Te", "S", "Pt", "Te", "S", "Pt", "Te", "S", "Pt", "Te", "S", "Pt", "Te", "S", "Pt", "Te", "S", "Pt", "Te", "S", "Pt", "Te", "S", "Pt", "Te", "S", "Pt", "Te", "S", "Pt", "Te"], "cell": [[12.891855, 0.0, 0.0], [-6.445928, 11.164675, 0.0], [0.0, 0.0, 23.825753]], "positions": [[-1.487522, 8.874485, 7.0], [-2.975044, 10.305854, 8.795526], [-1.487522, 8.874485, 10.591053], [1.983362, 8.015664, 7.0], [0.49584, 9.447032, 8.795526], [1.983362, 8.015664, 10.591053], [5.454246, 7.156843, 7.0], [3.966724, 8.588211, 8.795526], [5.454246, 7.156843, 10.591053], [8.92513, 6.298022, 7.0], [7.437608, 7.72939, 8.795526], [8.92513, 6.298022, 10.591053], [-0.495841, 5.4392, 7.0], [-1.983362, 6.870569, 8.795526], [-0.495841, 5.4392, 10.591053], [2.975043, 4.580379, 7.0], [1.487522, 6.011748, 8.795526], [2.975043, 4.580379, 10.591053], [6.445927, 3.721558, 7.0], [4.958406, 5.152927, 8.795526], [6.445927, 3.721558, 10.591053], [9.916811, 2.862737, 7.0], [8.42929, 4.294106, 8.795526], [9.916811, 2.862737, 10.591053], [0.495841, 2.003916, 7.0], [-0.991681, 3.435285, 8.795526], [0.495841, 2.003916, 10.591053], [3.966725, 1.145095, 7.0], [2.479203, 2.576463, 8.795526], [3.966725, 1.145095, 10.591053], [7.437609, 0.286274, 7.0], [5.950087, 1.717642, 8.795526], [7.437609, 0.286274, 10.591053], [4.462565, 10.592127, 7.0], [9.420971, 0.858821, 8.795526], [4.462565, 10.592127, 10.591053], [-4.958406, 9.733306, 7.0], [0.0, 0.0, 8.795526], [-4.958406, 9.733306, 10.591053], [8.90457, 0.17, 16.825753], [9.978891, 2.030779, 15.616772], [7.830248, 2.030779, 14.173053], [5.681606, 5.752338, 16.825753], [6.755927, 7.613116, 15.616772], [4.607284, 7.613117, 14.173053], [5.681606, 2.030779, 16.825753], [6.755927, 3.891558, 15.616772], [4.607284, 3.891559, 14.173053], [-0.764322, 9.473896, 16.825753], [6.755927, 0.17, 15.616772], [4.607284, 0.17, 14.173053], [2.458642, 7.613117, 16.825753], [3.532963, 9.473896, 15.616772], [1.38432, 9.473896, 14.173053], [2.458642, 3.891558, 16.825753], [3.532964, 5.752337, 15.616772], [1.384321, 5.752338, 14.173053], [2.458642, 0.17, 16.825753], [3.532964, 2.030779, 15.616772], [1.384321, 2.030779, 14.173053], [-0.764322, 5.752338, 16.825753], [0.31, 7.613116, 15.616772], [-1.838643, 7.613117, 14.173053], [-0.764322, 2.030779, 16.825753], [0.31, 3.891558, 15.616772], [-1.838643, 3.891559, 14.173053], [5.681606, 9.473896, 16.825753], [0.31, 0.17, 15.616772], [11.053212, 0.17, 14.173053], [-3.987285, 7.613117, 16.825753], [-2.912964, 9.473896, 15.616772], [-5.061607, 9.473896, 14.173053], [8.904569, 3.891558, 16.825753], [-2.912964, 5.752337, 15.616772], [7.830248, 5.752338, 14.173053]]}, "relaxed": {"symbols": ["Te", "Mo", "Te", "Te", "Mo", "Te", "Te", "Mo", "Te", "Te", "Mo", "Te", "Te", "Mo", "Te", "Te", "Mo", "Te", "Te", "Mo", "Te", "Te", "Mo", "Te", "Te", "Mo", "Te", "Te", "Mo", "Te", "Te", "Mo", "Te", "Te", "Mo", "Te", "Te", "Mo", "Te", "S", "Pt", "Te", "S", "Pt", "Te", "S", "Pt", "Te", "S", "Pt", "Te", "S", "Pt", "Te", "S", "Pt", "Te", "S", "Pt", "Te", "S", "Pt", "Te", "S", "Pt", "Te", "S", "Pt", "Te", "S", "Pt", "Te", "S", "Pt", "Te"], "cell": [[12.891855, 0.0, 0.0], [-6.445928, 11.164675, 0.0], [0.0, 0.0, 24.140082]], "positions": [[-1.487254, 8.875065, 7.001825], [-2.973479, 10.308677, 8.783799], [-1.485663, 8.879973, 10.57071], [1.982906, 8.015301, 7.002159], [0.496903, 9.446986, 8.787116], [1.984725, 8.011278, 10.573301], [5.454307, 7.155988, 7.00128], [3.966515, 8.584603, 8.784293], [5.460311, 7.15335, 10.565875], [8.925335, 6.297742, 7.001712], [7.439671, 7.728661, 8.783184], [8.931417, 6.301385, 10.569661], [-0.496481, 5.439374, 7.002358], [-1.981686, 6.872306, 8.786217], [-0.497253, 5.440418, 10.574865], [2.974662, 4.5805, 7.002277], [1.486561, 6.011055, 8.786944], [2.972315, 4.580928, 10.574014], [6.44582, 3.721418, 7.00248], [4.958436, 5.150946, 8.787131], [6.447488, 3.722332, 10.575705], [9.915641, 2.862633, 7.002431], [8.429297, 4.294268, 8.788111], [9.914044, 2.859754, 10.573193], [0.494836, 2.004611, 7.000944], [-0.994904, 3.436589, 8.78599], [0.487763, 2.004255, 10.564647], [3.966702, 1.146212, 7.001838], [2.476711, 2.57832, 8.785573], [3.962134, 1.151389, 10.569141], [7.437029, 0.286497, 7.002556], [5.950088, 1.718651, 8.788475], [7.436019, 0.284286, 10.57484], [4.461409, 10.591759, 7.000751], [9.418946, 0.857781, 8.786662], [4.460744, 10.584558, 10.562765], [-4.958305, 9.7336, 7.0], [-0.002222, 0.000316, 8.781678], [-4.957371, 9.736809, 10.557207], [8.904781, 0.17201, 17.139466], [9.978266, 2.032982, 15.915309], [7.829339, 2.032578, 14.442897], [5.680909, 5.750985, 17.139469], [6.754453, 7.611796, 15.916568], [4.601653, 7.615477, 14.449721], [5.684665, 2.029128, 17.140082], [6.755621, 3.891067, 15.916326], [4.60922, 3.89045, 14.443518], [-0.761782, 9.473793, 17.138505], [6.757156, 0.170015, 15.916323], [4.61146, 0.166948, 14.447432], [2.460128, 7.611999, 17.137584], [3.532226, 9.475074, 15.915907], [1.382495, 9.477906, 14.443661], [2.460791, 3.890736, 17.138398], [3.532345, 5.751168, 15.914993], [1.385426, 5.753267, 14.441725], [2.460512, 0.169935, 17.139382], [3.534839, 2.030491, 15.915391], [1.390943, 2.03089, 14.450764], [-0.764288, 5.752697, 17.137477], [0.310061, 7.613263, 15.911462], [-1.841124, 7.607955, 14.445327], [-0.762729, 2.030844, 17.138756], [0.310834, 3.892685, 15.913723], [-1.838004, 3.892497, 14.444013], [5.682298, 9.473986, 17.139239], [0.310683, 0.170883, 15.918865], [11.053197, 0.177191, 14.452685], [-3.986223, 7.610739, 17.138844], [-2.910861, 9.47282, 15.916418], [-5.062682, 9.470942, 14.457586], [8.904739, 3.891624, 17.139783], [-2.913178, 5.751568, 15.915427], [7.825157, 5.748422, 14.446934]]}}, "notes_on_the_results": {"warnings": ["One barrier is too near zero for this method to settle the type of alignment."]}, "run_times": ["r²SCAN+rVV10 relaxation of a free sheet in VASP, on 9×9 k-points (3 atoms): 271 s on 16 vCPUs (Intel Xeon).", "r²SCAN and HSE06 bands of a free sheet in VASP, on 18×18 k-points (3 atoms): 262 s on 16 vCPUs (Intel Xeon).", "r²SCAN bands of a free sheet with spin–orbit coupling in VASP, on 36×36 k-points (3 atoms): 440 s on 16 vCPUs (Intel Xeon).", "r²SCAN+rVV10 relaxation of a free sheet in VASP, on 8×8 k-points (3 atoms): 341 s on 16 vCPUs (Intel Xeon).", "r²SCAN and HSE06 bands of a free sheet in VASP, on 12×12 k-points (3 atoms): 122 s on 16 vCPUs (AMD EPYC).", "r²SCAN bands of a free sheet with spin–orbit coupling in VASP, on 24×24 k-points (3 atoms): 206 s on 16 vCPUs (Intel Xeon).", "r²SCAN+rVV10 search for the stack's spacing in VASP, on 2×2 k-points (75 atoms): 3,170 s on 60 vCPUs (AMD EPYC).", "r²SCAN+rVV10 relaxation of the stack in VASP, on 2×2 k-points (75 atoms): 1,496 s on 60 vCPUs (AMD EPYC).", "r²SCAN+rVV10 energy and dipole of the stack in VASP, on 2×2 k-points (75 atoms): 931 s on 60 vCPUs (AMD EPYC).", "r²SCAN+rVV10 energy and dipole of the stack's lower sheet in VASP, on 2×2 k-points (39 atoms): 593 s on 60 vCPUs (AMD EPYC).", "r²SCAN+rVV10 energy and dipole of the stack's upper sheet in VASP, on 2×2 k-points (36 atoms): 453 s on 60 vCPUs (AMD EPYC)."]}